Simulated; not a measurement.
{"formula": "Sr3In2Al", "space_group": "Pnma", "property": "Bader charges", "method": {"name": "r²SCAN, with Bader's analysis of the density", "program": "our DFT code", "known_error": "In our tests on over 100 crystals, our DFT code's and VASP's mean charges of an element differed by 0.01 e in the median, and by about 0.3 e at most, in perchlorates, where our DFT code's match a calculation with all the electrons."}, "notes": ["Sites are numbered by element in the order of the structure's list, and are given only where an element's atoms differ by 0.05 e or more.", "A Bader charge is not an oxidation state: in a salt it's usually smaller, and in an alloy it also counts how the atoms share the space.", "Our own script averages the atoms' charges, and gives any maximum of the density on a bond between two like atoms of a non-metal or metalloid to those atoms.", "Electrons between the atoms, as in an electride, count as an atom's unless the density has a maximum there."], "values": {"mean_charges_e": {"Sr": 1.31, "In": -1.73, "Al": -0.46}, "charges_of_unlike_sites_e": {"In1": -1.8, "In2": -1.67}, "mean_basin_volumes_Å3": {"Sr": 24.5, "In": 54.5, "Al": 31.4}}, "structure": {"cell": {"a": 13.533, "b": 4.651, "c": 13.589}, "sites": [["Sr", "4c", 0.0548, 0.25, 0.1237], ["Sr", "4c", 0.2064, 0.25, 0.7998], ["Sr", "4c", 0.3822, 0.25, 0.0612], ["In", "4c", 0.3038, 0.25, 0.4898], ["In", "4c", 0.4683, 0.25, 0.8147], ["Al", "4c", 0.1298, 0.25, 0.372]], "relaxed_in": "r²SCAN", "starting_structure": "a calculated one from the Alexandria database"}, "ground_state": {"method": "r²SCAN", "program": "our DFT code", "energy_above_hull_meV_per_atom": 40, "magnetic_order": "none"}, "run_times": {"this_property": ["Our DFT code, r²SCAN single point with Bader charges (24 atoms, 108 k-points): 34 s on 16 vCPUs (AMD EPYC)."]}}